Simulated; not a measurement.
{"formula": "Rb2NaCu2Cl6", "space_group": "C2/m", "property": "relaxed structure and formation energy", "method": {"name": "r²SCAN+U+rVV10 (U = 3 eV on Cu)", "program": "dft", "known_error": "On oxides, oxysalts and halides of mono- and divalent Cu in our tests, each left out of the fit of its elements' energies, it missed measured formation enthalpies by 0.02 eV per atom on average. Its competing phases and elements may have used any of our builds. Put on one zero, their energies agreed within 0.13 meV per atom in nine of ten, but about one magnetic run in fifty ended in another state."}, "notes": ["The hull is built from a list of measured and predicted phases of these elements, in the same method. Most of those were relaxed by a learned potential and then loosely by DFT, which in a few left the potential's cell as it was.", "The energies of the metals with a U, and of O₂, F₂ and Cl₂, each have a shift that is fitted to measured formation enthalpies.", "The states at the Fermi level are averaged over about 0.1 eV.", "A label such as Cl1 counts that element's sites, in the structure's order.", "The formation energy is relative to bcc Rb, bcc Na, Cu's fitted energy and Cl₂'s fitted energy.", "Our list of phases has no other structure of this formula, so none was compared.", "r²SCAN+U+rVV10 can choose the wrong magnetic order, or give one to a crystal that really has none."], "caution": "Some of these results are doubtful; see the notes after them.", "values": {"formation_energy_eV_per_atom": -1.494, "energy_above_hull_meV_per_atom": 60, "band_gap_eV": 0.0, "states_at_fermi_level_per_eV_per_atom": 0.43, "unenhanced_sommerfeld_coefficient_mJ_per_K2_per_mol_of_atoms": 1.02, "density_g_per_cm3": 3.0, "volume_Å3_per_atom": 26.87, "magnetic_order": "ferromagnetic", "kind_of_order_is_decided_in_this_method": false, "net_moment_μB_per_formula_unit": 1.0, "dimensions_of_bonding": 3, "is_polar": false, "nearest_neighbours_Å": {"Cu–Cl": 2.18, "Na–Cl": 2.72, "Rb–Cl": 3.27}, "neighbours": {"Rb": "9 Cl at 3.27 to 3.84 Å [1 more Cl at 4.30 Å]", "Na": "6 Cl (4 at 2.72 and 2 at 2.76 Å) [NaCl₆ octahedron, angles 79 to 101°]", "Cu": "3 Cl (1 at 2.18 and 2 at 2.19 Å) and 1 Cu at 2.88 Å [CuCl₃ trigonal plane]", "Cl1": "1 Cu at 2.18 Å, 1 Na at 2.76 Å and 3 Rb (1 at 3.30 and 2 at 3.61 Å)", "Cl2": "1 Cu at 2.19 Å, 1 Na at 2.72 Å and 3 Rb (1 at 3.27, 1 at 3.41 and 1 at 3.84 Å)"}, "shortest_distances_of_other_pairs_Å": {"Rb–Cu": 3.88}, "lowest_mixture_of_other_formulas": [{"formula": "Rb3Cu2Cl7", "space_group": "Ccce", "share_of_atoms": 0.545, "formation_energy_eV_per_atom": -1.533, "structure_is_from": "the Materials Project"}, {"formula": "RbCu2Cl3", "space_group": "Cmcm", "share_of_atoms": 0.273, "formation_energy_eV_per_atom": -1.242, "structure_is_by_analogy": true}, {"formula": "NaCl", "space_group": "Fm-3m", "share_of_atoms": 0.182, "formation_energy_eV_per_atom": -2.091, "structure_is_from": "the Materials Project"}], "energy_above_that_mixture_meV_per_atom": 60}, "structure": {"cell": {"a": 12.702, "b": 6.995, "c": 7.582, "beta": 118.67}, "sites": [["Rb", "4i", 0.2236, 0, 0.7084], ["Na", "2a", 0, 0, 0], ["Cu", "4i", 0.441, 0, 0.2834], ["Cl", "4i", 0.2466, 0, 0.1608], ["Cl", "8j", 0.0503, 0.249, 0.3067]], "relaxed_in": "r²SCAN+U+rVV10 (U = 3 eV on Cu)", "before_relaxation": {"source": "a calculated one from the Alexandria database", "space_group": "C2/m", "cell": {"a": 12.829, "b": 7.144, "c": 8.113, "beta": 117.8}, "sites": [["Rb", "4i", 0.2101, 0, 0.693], ["Na", "2a", 0, 0, 0], ["Cu", "4i", 0.442, 0, 0.2461], ["Cl", "4i", 0.251, 0, 0.1341], ["Cl", "8j", 0.0545, 0.2499, 0.2977]]}}, "notes_on_the_results": {"notes": ["DFT reaches this structure both by itself and after a learned potential has taken the relaxation's first steps. No distortion of lower symmetry was looked for, except any that an order of spins or orbitals brings, so the crystal may be unstable against one.", "Through its 6 Cl, Na shares corners with 6 Cu. Through its 3 Cl, Cu shares corners with 3 Na. That count leaves out Rb.", "The magnetic order is undecided, since the lowest states are too close to rank with confidence.", "Occupations of the d shells' natural orbitals, out of 1 for each spin, with U = 3 eV on Cu: Cu, majority 1.00 × 2, 0.99 × 2, 0.98 and minority 1.00 × 2, 0.99, 0.98, 0.72.", "The electrons with a U may settle in several states, and this is the lowest that a search found in this cell.", "Its Fermi level lies about 0.2 eV above a gap of about 0.5 eV, with 1 electron between them for every 11 atoms, and about 0.3 eV below a gap of about 3.4 eV, with 1 hole between them for every 11 atoms.", "The crystal comes out as a metal with its U, which suits insulators: a U favours moments, and an order of charges or orbitals that would open a gap can be missed."]}, "run_times": {"relaxation_and_ground_state": ["The learned potential PET-MAD, first guess at the structure, which DFT may not use (11 atoms): 13 s on 4 vCPUs (AMD EPYC).", "r²SCAN+U+rVV10 single point, 7 runs (11 atoms): from 13 s (3×3×3 k-mesh, spin-polarised, light settings) to 21 s (30 k-points, spin-polarised) on 4 vCPUs (Intel Xeon), summing to 2.0 min.", "r²SCAN+U+rVV10 single point, 28 runs (spin-polarised): from 10 s (11 atoms, 100 k-points, light settings) to 99 s (22 atoms, 192 k-points) on 16 vCPUs, summing to 13 min.", "r²SCAN+U+rVV10 search for the lowest filling of the orbitals, 3 runs (11 atoms, spin-polarised, light settings): from 37 s (12 k-points) to 1.7 min (2×2×2 k-mesh) on 4 vCPUs (Intel Xeon), summing to 3.8 min.", "r²SCAN+U+rVV10 relaxation, 3 runs (11 atoms, spin-polarised): from 21 s (48 k-points, 7 steps) to 33 s (120 k-points, 7 steps) on 16 vCPUs (Intel Xeon), summing to 85 s.", "r²SCAN+U+rVV10 single point with band energies, 2 runs (11 atoms, 384 k-points, spin-polarised): 35 s (bands at 21 k-points) and 48 s (bands at 226 k-points) on 16 vCPUs (Intel Xeon).", "Together these used 4.5 vCPU-hours."]}}